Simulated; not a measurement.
{"formula": "Mn2Pd8Te", "space_group": "Immm", "property": "altermagnetism and spin splitting", "method": {"name": "r²SCAN", "program": "dft", "known_error": "Its classing of a given order agreed with a second analysis for all 137 antiferromagnets in our tests, so it is as sure as the calculated order and structure."}, "notes": ["The values leave out spin–orbit coupling.", "The remaining notes are on the crystal's structure and ground state.", "r²SCAN can give a metal moments that are too large, or that the real one lacks, and can choose the wrong order."], "structure": {"cell": {"a": 4.511, "b": 5.757, "c": 13.748}, "sites": [["Mn", "4i", 0, 0, 0.1863], ["Pd", "4g", 0, 0.2379, 0], ["Pd", "4j", 0.5, 0, 0.3186], ["Pd", "8l", 0, 0.2637, 0.3519], ["Te", "2c", 0.5, 0.5, 0]], "relaxed_in": "r²SCAN", "starting_structure": "a calculated one from the Alexandria database"}, "values": {"is_altermagnet": false, "largest_spin_moment_within_a_sphere_μB": 4.25}, "ground_state": {"method": "r²SCAN", "program": "dft", "energy_above_hull_meV_per_atom": 72, "magnetic_order": "antiferromagnetic"}, "notes_on_the_results": {"notes": ["In the calculated order, spins are opposed in half of the Mn–Mn pairs at 4.06 Å and in none at 4.51 Å. The real crystal's pattern can be another.", "It isn't an altermagnet, since a translation takes one spin's atoms to the other's, which makes the two spins' bands the same at every k-point. None of the orders that were searched is one."]}}